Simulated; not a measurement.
{"pair": "Mo–Ag", "atomic_numbers": [42, 47], "series": ["Short-range repulsion between Mo and another atom", "Short-range repulsion between Ag and another atom"], "about": "The energy of two neutral atoms as they're pushed together, over that of the separate atoms in the same method. It sets how an ion scatters and slows in plasma etching, sputtering and implantation. Each value is that of the lowest electronic state found with the nuclei at rest. A real collision can be too fast to stay in that state, and can eject electrons, and in a solid the neighbours change the last few eV.", "method": "All-electron calculations in PySCF, spin-unrestricted, with scalar relativity (spin-free X2C), Gaussian nuclei, density fitting and no spin–orbit coupling. The basis is Dyall's uncontracted all-electron triple-zeta one, to which we added even-tempered diffuse functions, and d and f functions in its gaps. It has no counterpoise correction. Of the functionals, r²SCAN is the main one, and only ωB97M-V has a term for dispersion.", "search": "At each distance r²SCAN searched the spins and the numbers of filled σ, π, δ and φ orbitals, in the like double-zeta basis, with real orbitals and the symmetry C2v. It moved one electron at a time, tried the neighbouring distances' configurations and orbitals, and tried opposite spins on the two atoms. The other methods ranked up to twelve of its configurations within 2 eV of its lowest, in that basis. Its own lowest few and each of theirs were then run in the triple-zeta basis, where each method gives its lowest. They all start from r²SCAN's orbitals, so they can miss a state that it puts higher or lacks, as where Hartree–Fock would part the two spins further, or slide into another of the same symmetry. No solution's stability was tested, so one may be a saddle point, and too high. For each free atom, up to eight within 2 eV were run in every method. A d-block atom was also run from every high-spin filling of its s and d orbitals, and of their hybrids. Under about 100 eV, Hartree–Fock then made a like search of its own for the pair, and gives the lower of its two results. MP2 and CCSD(T) weren't run on that search's states.", "correlated_methods": "CCSD(T) is unrestricted MP2 in the triple-zeta basis, plus the difference between CCSD(T) and MP2 in the double-zeta one, without its highest empty orbitals. For the pair it's the lowest over the configurations that are lowest in r²SCAN, ωB97M-V or MP2. A run with an amplitude over 0.6 has broken down, and isn't counted, for the pair or for an atom. CCSD(T) also needs the same Hartree–Fock determinant in both bases. So under 100 eV it isn't given where a jump in the difference between their MP2 correlation energies suggests otherwise, as at about 0.2% of points. MP2 and CCSD(T) correlate the outer 33 of the 89 electrons, and are given only at distances where a gap still lies between those and the rest. In MP2 tests of four heavy pairs that freeze shallow shells, that raised the repulsion by up to 4% at 20 to 110 eV, and by up to 16% at a few eV.", "formulas": "ZBL, Kr–C and Molière aren't calculations of this pair. They're the general screened Coulomb formulas that simulators of sputtering and implantation use, with the last two on Firsov's screening length, as in SDTrimSP's manual (Mutzke et al., report IPP 2019-02).", "numerical_checks": "A sample of 89 pairs was searched again, about twice as widely. Atoms with open d shells are the hardest to search, and there is one such atom in 39 of those pairs, and two in 14. Of the sample's 1845 distances, the second search was over 0.05 eV lower at 5 (at worst by 0.08 eV, for Mg–La at 2.2 Å, or 4% of its energy of 2.11 eV), and the first at 4 (at worst by 0.12 eV, for Br–Zr at 2 Å, or 7.1% of its energy of -1.67 eV). At 24 test geometries of 12 pairs, a much finer grid, exact integrals on the same density, and dropping fewer nearly dependent functions each moved r²SCAN's repulsion by at most 0.004 eV, and at most 0.7%.", "lab_check": "This sort of pair hasn't been checked against measurements, which we have only for pairs of noble gases. Pairs of noble gases missed our check against 26 curves of 14 pairs, which were fitted to the scattering of fast beams between 1954 and 1974, and mostly come from one review (Leonas, Sov. Phys. Usp. 15, 266 (1973)). At the middles of those curves, from 0.4 to 78 eV, r²SCAN's closest approach is off by a mean 5.4% (the mark was 5%, the signed mean is +3.7% and the worst 13%), CCSD(T)'s by 5.4% and the ZBL formula's by 9.7%. In its changes between pairs, of a mean 0.61 Å, r²SCAN is off by 21% (the mark was a third), with the right sign in 219 of the 222 over 0.1 Å.", "doubts": ["Some of these results are doubtful; see the notes after them."], "free_atoms_in_r²SCAN": {"Mo": {"spin": 6, "highest_filled_level_eV": -4.82}, "Ag": {"spin": 1, "highest_filled_level_eV": -4.94}}, "energies_eV": [{"distance_Å": 0.3, "r²SCAN": 11542.9, "LDA": 11514.8, "PBE0": 11535.9, "ωB97M-V": 11541.8, "Hartree–Fock": 11556.1, "ZBL": 11851.9, "Kr–C": 11212.2, "Molière": 11950.3}, {"distance_Å": 0.35, "r²SCAN": 7939.1, "LDA": 7915.3, "PBE0": 7934.7, "ωB97M-V": 7939.3, "Hartree–Fock": 7958.2, "ZBL": 7925.3, "Kr–C": 7482.2, "Molière": 8348.5}, {"distance_Å": 0.4, "r²SCAN": 5469.7, "LDA": 5450.1, "PBE0": 5465.4, "ωB97M-V": 5468.6, "Hartree–Fock": 5482.3, "MP2": 5475.7, "CCSD(T)": 5476.6, "ZBL": 5486.0, "Kr–C": 5156.5, "Molière": 6013.2}, {"distance_Å": 0.45, "r²SCAN": 3877.5, "LDA": 3862.0, "PBE0": 3874.7, "ωB97M-V": 3877.1, "Hartree–Fock": 3888.0, "MP2": 3882.3, "CCSD(T)": 3882.8, "ZBL": 3903.9, "Kr–C": 3647.5, "Molière": 4426.2}, {"distance_Å": 0.5, "r²SCAN": 2845.5, "LDA": 2832.8, "PBE0": 2843.3, "ωB97M-V": 2845.4, "Hartree–Fock": 2853.3, "MP2": 2848.7, "CCSD(T)": 2849.1, "ZBL": 2841.1, "Kr–C": 2636.3, "Molière": 3310.5}, {"distance_Å": 0.6, "r²SCAN": 1631.4, "LDA": 1621.8, "PBE0": 1629.9, "ωB97M-V": 1631.5, "Hartree–Fock": 1639.1, "MP2": 1633.8, "CCSD(T)": 1634.5, "ZBL": 1585.7, "Kr–C": 1450.4, "Molière": 1915.6}, {"distance_Å": 0.7, "r²SCAN": 960.9, "LDA": 953.3, "PBE0": 959.7, "ωB97M-V": 961.0, "Hartree–Fock": 966.7, "MP2": 962.4, "CCSD(T)": 963.1, "ZBL": 932.8, "Kr–C": 841.3, "Molière": 1143.6}, {"distance_Å": 0.8, "r²SCAN": 561.0, "LDA": 555.3, "PBE0": 560.0, "ωB97M-V": 561.0, "Hartree–Fock": 565.0, "MP2": 561.3, "CCSD(T)": 562.0, "ZBL": 570.6, "Kr–C": 507.3, "Molière": 697.7}, {"distance_Å": 0.9, "r²SCAN": 334.2, "LDA": 330.0, "PBE0": 333.7, "ωB97M-V": 334.2, "Hartree–Fock": 337.7, "MP2": 334.3, "CCSD(T)": 334.9, "ZBL": 359.9, "Kr–C": 314.7, "Molière": 432.5}, {"distance_Å": 1.0, "r²SCAN": 205.6, "LDA": 202.2, "PBE0": 205.3, "ωB97M-V": 205.6, "Hartree–Fock": 209.1, "MP2": 205.4, "CCSD(T)": 206.0, "ZBL": 232.9, "Kr–C": 199.4, "Molière": 271.5}, {"distance_Å": 1.1, "r²SCAN": 130.1, "LDA": 127.1, "PBE0": 129.8, "ωB97M-V": 130.0, "Hartree–Fock": 133.6, "MP2": 129.6, "CCSD(T)": 130.3, "ZBL": 154.1, "Kr–C": 128.4, "Molière": 172.2}, {"distance_Å": 1.2, "r²SCAN": 84.03, "LDA": 80.89, "PBE0": 83.79, "ωB97M-V": 83.69, "Hartree–Fock": 87.83, "MP2": 83.06, "CCSD(T)": 84.07, "ZBL": 104.0, "Kr–C": 83.66, "Molière": 110.1}, {"distance_Å": 1.3, "r²SCAN": 55.06, "LDA": 51.99, "PBE0": 54.89, "ωB97M-V": 54.68, "Hartree–Fock": 59.07, "MP2": 53.89, "CCSD(T)": 54.99, "ZBL": 71.41, "Kr–C": 55.05, "Molière": 70.91}, {"distance_Å": 1.4, "r²SCAN": 36.39, "LDA": 33.67, "PBE0": 36.49, "ωB97M-V": 36.33, "Hartree–Fock": 40.81, "MP2": 35.34, "CCSD(T)": 36.5, "ZBL": 49.87, "Kr–C": 36.5, "Molière": 45.93}, {"distance_Å": 1.5, "r²SCAN": 23.88, "LDA": 21.65, "PBE0": 24.22, "ωB97M-V": 24.28, "Hartree–Fock": 28.21, "MP2": 23.32, "CCSD(T)": 24.13, "ZBL": 35.35, "Kr–C": 24.35, "Molière": 29.91}, {"distance_Å": 1.6, "r²SCAN": 15.45, "LDA": 13.45, "PBE0": 15.86, "ωB97M-V": 16.0, "Hartree–Fock": 19.63, "MP2": 15.05, "CCSD(T)": 15.71, "ZBL": 25.4, "Kr–C": 16.33, "Molière": 19.56}, {"distance_Å": 1.8, "r²SCAN": 6.063, "LDA": 4.435, "PBE0": 6.464, "ωB97M-V": 6.573, "Hartree–Fock": 9.691, "MP2": 5.986, "CCSD(T)": 6.209, "ZBL": 13.59, "Kr–C": 7.435, "Molière": 8.461}, {"distance_Å": 2.0, "r²SCAN": 1.768, "LDA": 0.443, "PBE0": 2.061, "ωB97M-V": 2.088, "Hartree–Fock": 4.505, "MP2": 1.747, "CCSD(T)": 1.826, "ZBL": 7.563, "Kr–C": 3.431, "Molière": 3.706}, {"distance_Å": 2.2, "r²SCAN": -0.177, "LDA": -1.255, "PBE0": 0.024, "ωB97M-V": -0.022, "Hartree–Fock": 1.946, "MP2": -0.231, "CCSD(T)": -0.199, "ZBL": 4.339, "Kr–C": 1.6, "Molière": 1.639}, {"distance_Å": 2.4, "r²SCAN": -0.98, "LDA": -1.865, "PBE0": -0.848, "ωB97M-V": -0.941, "Hartree–Fock": 0.699, "MP2": -1.041, "CCSD(T)": -1.046, "ZBL": 2.548, "Kr–C": 0.752, "Molière": 0.731}], "closest_approach": {"about": "The turning point of a head-on collision with that energy in the centre-of-mass frame, by interpolating each method's energies.", "values": [{"energy_eV": 1, "distance_Å": {"r²SCAN": 2.061, "LDA": 1.959, "PBE0": 2.084, "ωB97M-V": 2.083, "Hartree–Fock": 2.334, "MP2": 2.058, "CCSD(T)": 2.063, "ZBL": 2.767, "Kr–C": 2.324, "Molière": 2.322}, "formulas'_errors_in_%_of_r²SCAN's_distance": {"ZBL": 34.3, "Kr–C": 12.8, "Molière": 12.7}, "of_the_methods_but_Hartree–Fock": {"spread_in_%_of_r²SCAN's_distance": 6.1, "against_ZBL": "all stop the atoms closer together"}}, {"energy_eV": 3, "distance_Å": {"r²SCAN": 1.925, "LDA": 1.855, "PBE0": 1.943, "ωB97M-V": 1.945, "Hartree–Fock": 2.1, "MP2": 1.924, "CCSD(T)": 1.93, "ZBL": 2.338, "Kr–C": 2.035, "Molière": 2.052}, "formulas'_errors_in_%_of_r²SCAN's_distance": {"ZBL": 21.5, "Kr–C": 5.7, "Molière": 6.6}, "of_the_methods_but_Hartree–Fock": {"spread_in_%_of_r²SCAN's_distance": 4.7, "against_ZBL": "all stop the atoms closer together"}}, {"energy_eV": 10, "distance_Å": {"r²SCAN": 1.696, "LDA": 1.659, "PBE0": 1.706, "ωB97M-V": 1.709, "Hartree–Fock": 1.791, "MP2": 1.692, "CCSD(T)": 1.701, "ZBL": 1.903, "Kr–C": 1.724, "Molière": 1.76}, "formulas'_errors_in_%_of_r²SCAN's_distance": {"ZBL": 12.2, "Kr–C": 1.6, "Molière": 3.7}, "of_the_methods_but_Hartree–Fock": {"spread_in_%_of_r²SCAN's_distance": 3.0, "against_ZBL": "all stop the atoms closer together"}}, {"energy_eV": 30, "distance_Å": {"r²SCAN": 1.446, "LDA": 1.426, "PBE0": 1.448, "ωB97M-V": 1.448, "Hartree–Fock": 1.483, "MP2": 1.44, "CCSD(T)": 1.448, "ZBL": 1.549, "Kr–C": 1.448, "Molière": 1.499}, "formulas'_errors_in_%_of_r²SCAN's_distance": {"ZBL": 7.1, "Kr–C": 0.1, "Molière": 3.7}, "of_the_methods_but_Hartree–Fock": {"spread_in_%_of_r²SCAN's_distance": 1.5, "against_ZBL": "all stop the atoms closer together"}}, {"energy_eV": 100, "distance_Å": {"r²SCAN": 1.16, "LDA": 1.153, "PBE0": 1.159, "ωB97M-V": 1.159, "Hartree–Fock": 1.168, "MP2": 1.158, "CCSD(T)": 1.16, "ZBL": 1.21, "Kr–C": 1.158, "Molière": 1.222}, "formulas'_errors_in_%_of_r²SCAN's_distance": {"ZBL": 4.3, "Kr–C": -0.1, "Molière": 5.4}, "of_the_methods_but_Hartree–Fock": {"spread_in_%_of_r²SCAN's_distance": 0.6, "against_ZBL": "all stop the atoms closer together"}}, {"energy_eV": 300, "distance_Å": {"r²SCAN": 0.922, "LDA": 0.919, "PBE0": 0.921, "ωB97M-V": 0.922, "Hartree–Fock": 0.924, "MP2": 0.922, "CCSD(T)": 0.922, "ZBL": 0.941, "Kr–C": 0.91, "Molière": 0.978}, "formulas'_errors_in_%_of_r²SCAN's_distance": {"ZBL": 2.1, "Kr–C": -1.2, "Molière": 6.1}, "of_the_methods_but_Hartree–Fock": {"spread_in_%_of_r²SCAN's_distance": 0.3, "against_ZBL": "all stop the atoms closer together"}}, {"energy_eV": 1000, "distance_Å": {"r²SCAN": 0.692, "LDA": 0.691, "PBE0": 0.692, "ωB97M-V": 0.692, "Hartree–Fock": 0.694, "MP2": 0.693, "CCSD(T)": 0.693, "ZBL": 0.686, "Kr–C": 0.667, "Molière": 0.727}, "formulas'_errors_in_%_of_r²SCAN's_distance": {"ZBL": -0.9, "Kr–C": -3.6, "Molière": 5.0}, "of_the_methods_but_Hartree–Fock": {"spread_in_%_of_r²SCAN's_distance": 0.3, "against_ZBL": "all stop the atoms farther apart"}}, {"energy_eV": 3000, "distance_Å": {"r²SCAN": 0.4912, "LDA": 0.4905, "PBE0": 0.4911, "ωB97M-V": 0.4912, "Hartree–Fock": 0.4916, "MP2": 0.4914, "CCSD(T)": 0.4914, "ZBL": 0.4912, "Kr–C": 0.4797, "Molière": 0.517}, "formulas'_errors_in_%_of_r²SCAN's_distance": {"ZBL": 0.0, "Kr–C": -2.3, "Molière": 5.4}, "of_the_methods_but_Hartree–Fock": {"spread_in_%_of_r²SCAN's_distance": 0.2, "against_ZBL": "they disagree on the sign"}}]}, "momentum_transfer_cross_section": {"about": "The classical scattering integral of 1 − cos θ over the impact area, at that energy in the centre-of-mass frame, by our own quadrature. A calculated curve counts only where it's positive, so the pair's attraction is left out. The nuclear stopping is the energy that the moving atom loses to one at rest, integrated over the impact area, and so is that area times half its loss in a head-on collision. It's for the elements' mean masses, and leaves out electronic stopping.", "values": [{"energy_eV": 100, "area_Å²": {"r²SCAN": 4.87, "LDA": 4.79, "PBE0": 4.86, "ωB97M-V": 4.85, "MP2": 4.83, "CCSD(T)": 4.87, "ZBL": 5.33, "Kr–C": 4.83, "Molière": 5.3}, "formulas'_errors_in_%_of_r²SCAN's_area": {"ZBL": 9.5, "Kr–C": -0.8, "Molière": 8.9}, "nuclear_stopping": {"Mo on Ag": {"energy_in_the_laboratory_eV": 189, "eV_Å²": {"r²SCAN": 458.0, "ZBL": 502.0}}, "Ag on Mo": {"energy_in_the_laboratory_eV": 212, "eV_Å²": {"r²SCAN": 515.0, "ZBL": 564.0}}}}, {"energy_eV": 300, "area_Å²": {"r²SCAN": 3.12, "LDA": 3.1, "PBE0": 3.11, "ωB97M-V": 3.11, "MP2": 3.11, "CCSD(T)": 3.12, "ZBL": 3.29, "Kr–C": 3.07, "Molière": 3.5}, "formulas'_errors_in_%_of_r²SCAN's_area": {"ZBL": 5.7, "Kr–C": -1.5, "Molière": 12.2}, "nuclear_stopping": {"Mo on Ag": {"energy_in_the_laboratory_eV": 567, "eV_Å²": {"r²SCAN": 881.0, "ZBL": 930.0}}, "Ag on Mo": {"energy_in_the_laboratory_eV": 637, "eV_Å²": {"r²SCAN": 990.0, "ZBL": 1050.0}}}}, {"energy_eV": 1000, "area_Å²": {"r²SCAN": 1.81, "LDA": 1.8, "PBE0": 1.81, "ωB97M-V": 1.81, "MP2": 1.81, "CCSD(T)": 1.81, "ZBL": 1.81, "Kr–C": 1.71, "Molière": 2.02}, "formulas'_errors_in_%_of_r²SCAN's_area": {"ZBL": 0.2, "Kr–C": -5.4, "Molière": 11.5}, "nuclear_stopping": {"Mo on Ag": {"energy_in_the_laboratory_eV": 1890, "eV_Å²": {"r²SCAN": 1700.0, "ZBL": 1710.0}}, "Ag on Mo": {"energy_in_the_laboratory_eV": 2124, "eV_Å²": {"r²SCAN": 1920.0, "ZBL": 1920.0}}}}, {"energy_eV": 3000, "area_Å²": {"r²SCAN": 0.982, "LDA": 0.979, "PBE0": 0.981, "ωB97M-V": 0.982, "MP2": 0.983, "CCSD(T)": 0.983, "ZBL": 0.967, "Kr–C": 0.92, "Molière": 1.09}, "formulas'_errors_in_%_of_r²SCAN's_area": {"ZBL": -1.5, "Kr–C": -6.3, "Molière": 10.7}, "nuclear_stopping": {"Mo on Ag": {"energy_in_the_laboratory_eV": 5669, "eV_Å²": {"r²SCAN": 2770.0, "ZBL": 2730.0}}, "Ag on Mo": {"energy_in_the_laboratory_eV": 6373, "eV_Å²": {"r²SCAN": 3120.0, "ZBL": 3070.0}}}}]}, "electronic_states": {"about": "In r²SCAN. The screening is the energy as a share of the bare nuclei's repulsion. The spin is the excess of electrons with one spin over those with the other, or 2S. Where S² is well over S(S + 1), the determinant mixes several spin states, and its spin needn't be the true ground state's. Other methods' spins are given where their lowest configuration's differs. A dipole is positive if the second atom's end is. The next configuration's energy is over the lowest's, and is given only where one that was run lies within 1 eV. It has to differ in its numbers of σ, π, δ or φ electrons, or of doubly filled orbitals.", "values": [{"distance_Å": 0.3, "screening": 0.122, "electrons": "33 σ, 39 π, 13 δ, 4 φ", "spin": 3, "S²": 3.77, "highest_filled_level_eV": -4.84, "dipole_D": -2.33, "spin_in_other_methods": {"LDA": 1, "PBE0": 1, "ωB97M-V": 1}, "next_configuration_eV": 0.03, "starts_tried": 21}, {"distance_Å": 0.35, "screening": 0.0978, "electrons": "34 σ, 38 π, 13 δ, 4 φ", "spin": 3, "S²": 3.76, "highest_filled_level_eV": -4.13, "dipole_D": -6.23, "spin_in_other_methods": {"Hartree–Fock": 5}, "next_configuration_eV": 0.62, "starts_tried": 21}, {"distance_Å": 0.4, "screening": 0.077, "electrons": "36 σ, 37 π, 12 δ, 4 φ", "spin": 1, "S²": 0.81, "highest_filled_level_eV": -4.13, "dipole_D": -1.81, "next_configuration_eV": 0.5, "starts_tried": 21}, {"distance_Å": 0.45, "screening": 0.0614, "electrons": "36 σ, 37 π, 13 δ, 3 φ", "spin": 3, "S²": 3.89, "highest_filled_level_eV": -4.03, "dipole_D": -1.97, "spin_in_other_methods": {"Hartree–Fock": 7}, "starts_tried": 33}, {"distance_Å": 0.5, "screening": 0.0501, "electrons": "36 σ, 38 π, 14 δ, 1 φ", "spin": 5, "S²": 8.78, "highest_filled_level_eV": -4.99, "dipole_D": -3.02, "starts_tried": 25}, {"distance_Å": 0.6, "screening": 0.0344, "electrons": "36 σ, 38 π, 15 δ", "spin": 3, "S²": 3.81, "highest_filled_level_eV": -4.19, "dipole_D": -4.18, "spin_in_other_methods": {"Hartree–Fock": 5}, "next_configuration_eV": 0.61, "starts_tried": 30}, {"distance_Å": 0.7, "screening": 0.0237, "electrons": "36 σ, 38 π, 15 δ", "spin": 3, "S²": 3.79, "highest_filled_level_eV": -3.35, "dipole_D": -3.89, "spin_in_other_methods": {"Hartree–Fock": 5, "MP2": 5, "CCSD(T)": 5}, "next_configuration_eV": 0.24, "starts_tried": 29}, {"distance_Å": 0.8, "screening": 0.0158, "electrons": "37 σ, 38 π, 14 δ", "spin": 5, "S²": 8.76, "highest_filled_level_eV": -4.27, "dipole_D": -1.2, "next_configuration_eV": 0.01, "starts_tried": 20}, {"distance_Å": 0.9, "screening": 0.0106, "electrons": "36 σ, 38 π, 15 δ", "spin": 3, "S²": 3.79, "highest_filled_level_eV": -3.59, "dipole_D": -3.92, "spin_in_other_methods": {"Hartree–Fock": 5, "MP2": 5}, "next_configuration_eV": 0.38, "starts_tried": 30}, {"distance_Å": 1.0, "screening": 0.00723, "electrons": "36 σ, 38 π, 15 δ", "spin": 3, "S²": 3.78, "highest_filled_level_eV": -4.2, "dipole_D": -4.32, "next_configuration_eV": 0.68, "starts_tried": 26}, {"distance_Å": 1.1, "screening": 0.00503, "electrons": "36 σ, 38 π, 15 δ", "spin": 3, "S²": 3.77, "highest_filled_level_eV": -4.16, "dipole_D": -4.6, "next_configuration_eV": 0.31, "starts_tried": 26}, {"distance_Å": 1.2, "screening": 0.00355, "electrons": "36 σ, 38 π, 15 δ", "spin": 3, "S²": 3.77, "highest_filled_level_eV": -4.02, "dipole_D": -4.69, "spin_in_other_methods": {"LDA": 1, "PBE0": 1, "ωB97M-V": 1, "MP2": 1, "CCSD(T)": 1}, "next_configuration_eV": 0.03, "starts_tried": 22}, {"distance_Å": 1.3, "screening": 0.00252, "electrons": "36 σ, 38 π, 15 δ", "spin": 3, "S²": 3.79, "highest_filled_level_eV": -3.87, "dipole_D": -4.48, "spin_in_other_methods": {"LDA": 1, "PBE0": 1, "ωB97M-V": 1, "MP2": 1, "CCSD(T)": 1}, "next_configuration_eV": 0.01, "starts_tried": 26}, {"distance_Å": 1.4, "screening": 0.00179, "electrons": "36 σ, 38 π, 15 δ", "spin": 3, "S²": 3.78, "highest_filled_level_eV": -3.72, "dipole_D": -4.11, "spin_in_other_methods": {"LDA": 1, "ωB97M-V": 1, "MP2": 1, "CCSD(T)": 1}, "next_configuration_eV": 0.1, "starts_tried": 26}, {"distance_Å": 1.5, "screening": 0.00126, "electrons": "37 σ, 38 π, 14 δ", "spin": 5, "S²": 8.76, "highest_filled_level_eV": -4.24, "dipole_D": -1.81, "spin_in_other_methods": {"ωB97M-V": 3}, "next_configuration_eV": 0.32, "starts_tried": 23}, {"distance_Å": 1.6, "screening": 0.00087, "electrons": "37 σ, 38 π, 14 δ", "spin": 5, "S²": 8.76, "highest_filled_level_eV": -4.19, "dipole_D": -1.67, "next_configuration_eV": 0.77, "starts_tried": 17}, {"distance_Å": 1.8, "screening": 0.000384, "electrons": "37 σ, 38 π, 14 δ", "spin": 5, "S²": 8.77, "highest_filled_level_eV": -4.19, "dipole_D": -1.55, "starts_tried": 17}, {"distance_Å": 2.0, "screening": 0.000124, "electrons": "37 σ, 38 π, 14 δ", "spin": 5, "S²": 8.81, "highest_filled_level_eV": -4.31, "dipole_D": -1.38, "starts_tried": 18}, {"distance_Å": 2.2, "screening": -1.37e-05, "electrons": "37 σ, 38 π, 14 δ", "spin": 5, "S²": 8.85, "highest_filled_level_eV": -4.49, "dipole_D": -1.31, "starts_tried": 16}, {"distance_Å": 2.4, "screening": -8.28e-05, "electrons": "37 σ, 38 π, 14 δ", "spin": 5, "S²": 8.89, "highest_filled_level_eV": -4.65, "dipole_D": -1.31, "starts_tried": 16}]}, "convergence_with_the_basis": [{"distance_Å": 0.5, "r²SCAN_eV": {"double_zeta": 2865.7, "triple_zeta": 2845.5, "quadruple_zeta": 2835.3}, "triple_over_quadruple_in_%": 0.4}, {"distance_Å": 0.9, "r²SCAN_eV": {"double_zeta": 337.7, "triple_zeta": 334.2, "quadruple_zeta": 332.5}, "triple_over_quadruple_in_%": 0.5}, {"distance_Å": 1.5, "r²SCAN_eV": {"double_zeta": 24.33, "triple_zeta": 23.88, "quadruple_zeta": 23.74}, "triple_over_quadruple_in_%": 0.6}, {"distance_Å": 2.0, "r²SCAN_eV": {"double_zeta": 1.82, "triple_zeta": 1.768, "quadruple_zeta": 1.758}, "triple_over_quadruple_in_%": 0.6}], "against_VASP": {"about": "How close VASP's PAW files can come. These are other runs than those above: r²SCAN without spin and with Fermi smearing of 0.3 eV, for the pair and its atoms, so that both codes treat spin and occupations alike. The values are free energies. VASP had its PBE-made files, a cubic box of 11 Å and the stated cutoff. Its error is against PySCF with all electrons, and includes those of its frozen cores, its overlapping spheres, its cutoff and its box, and that of PySCF's basis. The box's reached 3.5% in tests with Cs, at 3 eV. VASP's error is given as a percentage only where the all-electron repulsion is over 3 eV. A null is a run that didn't converge or finish, as VASP's may not where its spheres overlap far.", "values": [{"distance_Å": 1.0, "all_electrons_eV": 201.9, "VASP_eV": {"Mo and Ag at 400 eV": 76.84, "Mo_pv and Ag_pv at 400 eV": 201.9, "Mo_sv_GW and Ag_sv_GW at 900 eV": 229.3}, "error_in_%": {"Mo and Ag at 400 eV": -61.9, "Mo_pv and Ag_pv at 400 eV": 0.0, "Mo_sv_GW and Ag_sv_GW at 900 eV": 13.6}}, {"distance_Å": 1.1, "all_electrons_eV": 126.1, "VASP_eV": {"Mo and Ag at 400 eV": 49.46, "Mo_pv and Ag_pv at 400 eV": 122.1, "Mo_sv_GW and Ag_sv_GW at 900 eV": 137.3}, "error_in_%": {"Mo and Ag at 400 eV": -60.8, "Mo_pv and Ag_pv at 400 eV": -3.2, "Mo_sv_GW and Ag_sv_GW at 900 eV": 8.8}}, {"distance_Å": 1.2, "all_electrons_eV": 79.81, "VASP_eV": {"Mo and Ag at 400 eV": 33.11, "Mo_pv and Ag_pv at 400 eV": 74.05, "Mo_sv_GW and Ag_sv_GW at 900 eV": 83.96}, "error_in_%": {"Mo and Ag at 400 eV": -58.5, "Mo_pv and Ag_pv at 400 eV": -7.2, "Mo_sv_GW and Ag_sv_GW at 900 eV": 5.2}}, {"distance_Å": 1.3, "all_electrons_eV": 50.78, "VASP_eV": {"Mo and Ag at 400 eV": 23.51, "Mo_pv and Ag_pv at 400 eV": 45.91, "Mo_sv_GW and Ag_sv_GW at 900 eV": 52.48}, "error_in_%": {"Mo and Ag at 400 eV": -53.7, "Mo_pv and Ag_pv at 400 eV": -9.6, "Mo_sv_GW and Ag_sv_GW at 900 eV": 3.4}}, {"distance_Å": 1.4, "all_electrons_eV": 32.3, "VASP_eV": {"Mo and Ag at 400 eV": 17.32, "Mo_pv and Ag_pv at 400 eV": 29.35, "Mo_sv_GW and Ag_sv_GW at 900 eV": 33.01}, "error_in_%": {"Mo and Ag at 400 eV": -46.4, "Mo_pv and Ag_pv at 400 eV": -9.1, "Mo_sv_GW and Ag_sv_GW at 900 eV": 2.2}}, {"distance_Å": 1.5, "all_electrons_eV": 20.38, "VASP_eV": {"Mo and Ag at 400 eV": 12.57, "Mo_pv and Ag_pv at 400 eV": 19.16, "Mo_sv_GW and Ag_sv_GW at 900 eV": 20.64}, "error_in_%": {"Mo and Ag at 400 eV": -38.4, "Mo_pv and Ag_pv at 400 eV": -6.0, "Mo_sv_GW and Ag_sv_GW at 900 eV": 1.3}}, {"distance_Å": 1.6, "all_electrons_eV": 12.58, "VASP_eV": {"Mo and Ag at 400 eV": 8.628, "Mo_pv and Ag_pv at 400 eV": 12.37, "Mo_sv_GW and Ag_sv_GW at 900 eV": 12.67}, "error_in_%": {"Mo and Ag at 400 eV": -31.4, "Mo_pv and Ag_pv at 400 eV": -1.7, "Mo_sv_GW and Ag_sv_GW at 900 eV": 0.7}}, {"distance_Å": 1.8, "all_electrons_eV": 3.97, "VASP_eV": {"Mo and Ag at 400 eV": 2.974, "Mo_pv and Ag_pv at 400 eV": 4.204, "Mo_sv_GW and Ag_sv_GW at 900 eV": 3.986}, "error_in_%": {"Mo and Ag at 400 eV": -25.1, "Mo_pv and Ag_pv at 400 eV": 5.9, "Mo_sv_GW and Ag_sv_GW at 900 eV": 0.4}}, {"distance_Å": 2.0, "all_electrons_eV": 0.143, "VASP_eV": {"Mo and Ag at 400 eV": -0.087, "Mo_pv and Ag_pv at 400 eV": 0.232, "Mo_sv_GW and Ag_sv_GW at 900 eV": 0.146}}, {"distance_Å": 2.2, "all_electrons_eV": -1.479, "VASP_eV": {"Mo and Ag at 400 eV": -1.522, "Mo_pv and Ag_pv at 400 eV": -1.461, "Mo_sv_GW and Ag_sv_GW at 900 eV": -1.48}}, {"distance_Å": 2.4, "all_electrons_eV": -2.049, "VASP_eV": {"Mo and Ag at 400 eV": -2.055, "Mo_pv and Ag_pv at 400 eV": -2.044, "Mo_sv_GW and Ag_sv_GW at 900 eV": -2.048}}]}, "notes_on_the_results": {"doubts": ["At 0.45, 1.8 Å a coupled-cluster amplitude is over 0.25, so one determinant describes the pair poorly, and MP2 and CCSD(T) are less sure there."]}, "run_times": ["a free atom's levels in PySCF, in r²SCAN and then Hartree–Fock, to choose its frozen core, 2 runs (1 atoms): 4 to 10 s each on 16 vCPUs (AMD EPYC).", "all-electron runs of a free atom in PySCF: a search of its configurations in r²SCAN, and then LDA, PBE0, ωB97M-V, Hartree–Fock, MP2 and CCSD(T), 2 runs (1 atoms): 135 to 209 s each on 16 vCPUs (AMD EPYC).", "all-electron runs of the pair at each distance in PySCF: a search of its configurations in r²SCAN, and then LDA, PBE0, ωB97M-V, Hartree–Fock, MP2 and CCSD(T) (2 atoms): 8,439 s on 32 vCPUs (AMD EPYC).", "a search of the pair's configurations, in all-electron Hartree–Fock in PySCF (2 atoms): 4,180 s on 16 vCPUs (AMD EPYC).", "all-electron runs of a free atom in PySCF, from each high-spin filling of its s and d orbitals: r²SCAN, LDA, PBE0, ωB97M-V, Hartree–Fock, MP2 and CCSD(T), 2 runs (1 atoms): 34 to 227 s each on 16 vCPUs (AMD EPYC).", "all-electron r²SCAN single points without spin in PySCF, of the pair and its atoms (2 atoms): 159 s on 16 vCPUs (AMD EPYC)."]}